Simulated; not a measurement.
{"formula": "Sr(BrO3)2", "space_group": "Cc", "property": "piezoelectric response", "method": {"name": "r²SCAN, from the Berry phases and stresses of strained cells, the Born charges and the vibrations at Γ, at 0 K", "program": "dft", "known_error": "In our tests of r²SCAN on three crystals like wurtzite, d₃₃ was 2 to 20% from the measured one, and a soft crystal's coefficients, or those whose electrons' and atoms' parts largely cancel, can be much further off."}, "notes": ["The coefficients are the independent ones of one domain, in Voigt's notation, with x along a and y in the plane of a and b. e is for a held strain, and d for a free crystal. Both change sign in the inverted crystal.", "The remaining notes are on the crystal's structure and ground state.", "The gap in r²SCAN is typically 20 to 30% too narrow, by our tests."], "caution": "Some of these results are doubtful; see the notes after them.", "values": {"largest_longitudinal_e_C_per_m2": null, "largest_longitudinal_d_pC_per_N": null, "largest_shear_d_pC_per_N": null, "size_of_hydrostatic_d_pC_per_N": null, "largest_longitudinal_g_mV_m_per_N": null, "largest_thickness_coupling_k2_percent": null, "largest_shear_thickness_coupling_k2_percent": null, "largest_clamped_film_e31f_C_per_m2": null, "largest_harvesting_figure_GPa": null, "e_C_per_m2": null, "d_pC_per_N": null}, "structure": {"cell": {"a": 7.591, "b": 11.775, "c": 7.435, "beta": 120.22}, "sites": [["Sr", "4a", 0, 0.1243, 0], ["Br", "4a", 0.0321, 0.4371, 0.9703], ["Br", "4a", 0.0914, 0.1855, 0.5447], ["O", "4a", 0.0297, 0.0815, 0.3709], ["O", "4a", 0.148, 0.1139, 0.7583], ["O", "4a", 0.1669, 0.4684, 0.4272], ["O", "4a", 0.1986, 0.3335, 0.1037], ["O", "4a", 0.3176, 0.2255, 0.5869], ["O", "4a", 0.3896, 0.1243, 0.2404]], "relaxed_in": "r²SCAN", "starting_structure": "a calculated one from the Materials Project"}, "ground_state": {"method": "r²SCAN", "program": "dft", "energy_above_hull_meV_per_atom": 98, "magnetic_order": "none"}, "notes_on_the_results": {"notes": ["No reliable coefficients were found. With the atoms free, the lowest eigenvalue of the elastic constants, which counts a shear's constant twice, is −191.0 GPa. That rests on the vibration at 8 cm⁻¹, a small error in which would change it greatly, so the calculation can't tell whether the crystal is mechanically stable. The lowest eigenvalue belongs to a strain in the proportions ε₄ = 0.4, ε₆ = 1, with x along a and y in the plane of a and b. What the strained cells gave in r²SCAN follows. Those numbers are for a cell that is held in this shape, and don't count as results. Elastic constants, with the atoms free and no field: C₁₁ = 52.7, C₁₂ = 25.2, C₁₃ = 25.8, C₂₂ = 39.5, C₂₃ = 16.9, C₃₃ = 69.6, C₄₄ = −7.0, C₅₅ = 24.6, C₆₆ = −78.0, C₁₅ = 1.6, C₂₅ = 0.4, C₃₅ = −0.7 and C₄₆ = −39.4 GPa. Piezoelectric stress coefficients, with x along a and y in the plane of a and b: e₁₁ = 0.48, e₁₂ = −0.15, e₁₃ = 0.28, e₁₅ = −0.03, e₂₄ = −3.58, e₂₆ = −9.30, e₃₁ = −0.21, e₃₂ = −0.25, e₃₃ = −0.12 and e₃₅ = 0.34 C/m².", "The lowest vibration at Γ, at 8 cm⁻¹, is too near zero to tell whether the crystal would distort."]}, "run_times": {"this_property": ["r²SCAN DFPT Γ-point phonons, permittivity and Born charges with their ground state (18 atoms, 36 k-points, further k-points of its own for the field's response): 44 s on 16 vCPUs (AMD EPYC).", "r²SCAN single point with Berry-phase polarisation, 5 runs (18 atoms, 4×4×4 k-mesh): 18 to 20 s each on 4 vCPUs (AMD EPYC), summing to 93 s.", "r²SCAN single point with Berry-phase polarisation, 4 runs (18 atoms, 4×4×4 k-mesh): 9 to 12 s each on 16 vCPUs (AMD EPYC), summing to 42 s.", "Together these used 29 vCPU-minutes."]}}